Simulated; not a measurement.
{"formula": "Ni7AsP2", "space_group": "I4/mmm", "property": "orbital make-up of the electronic states", "method": {"name": "r²SCAN, with Löwdin's projections of the states", "program": "our DFT code", "known_error": "In our tests on 61 crystals, our DFT code and VASP agreed within 0.05 eV on a centre and 1 point on a share nine times in ten, but another choice of orbitals often changes a share by 10 to 60% of itself, and typically moves a centre by 0.1 eV, or by 0.3 for an early metal's d and 0.7 for a metal's p."}, "notes": ["Our DFT code projects the states on free atoms' orbitals, made orthogonal by Löwdin's method, and our own script averages over energy, so counts and shares are approximate.", "A shell's centre is the mean energy of the middle 80% of its filled states, over all its element's atoms, and its marks are the means around their 10% and 90% points. Its count includes its share of the bonds, so a formally empty shell has one too.", "Energies are from the Fermi level, and states are counted down to −12 eV, or −17 for As 4s, As 4p and P 3p. A shell may have gaps between its marks, so its centre is a mean and needn't be a level. Weight in a distant band can pull a mark far out, and the centre too.", "Densities of states are of both spins, and are converged to about 5%, except beside narrow peaks and in dips. Those at the Fermi level are averaged over about 0.1 eV, so beside a steep edge they take in its tail.", "The rest of the states lies in shells that aren't named, such as most elements' outer s, or in no orbital, as between the atoms. Most metals' empty p shells aren't projected on, so their neighbours' counts and shares take in part of that weight."], "values": {"filled_shells": {"Ni 3d": {"electrons_per_atom": 8.9, "centre_eV": -2.35, "lower_mark_eV": -4.5, "upper_mark_eV": -1.0}, "As 4s": {"electrons_per_atom": 1.7, "centre_eV": -12.78, "lower_mark_eV": -13.9, "upper_mark_eV": -7.2}, "As 4p": {"electrons_per_atom": 3.8, "centre_eV": -5.63, "lower_mark_eV": -7.7, "upper_mark_eV": -2.5}, "P 3p": {"electrons_per_atom": 3.9, "centre_eV": -5.93, "lower_mark_eV": -7.6, "upper_mark_eV": -2.6}}, "states_at_the_fermi_level_per_eV_per_atom": 0.72, "mean_states_per_eV_per_atom_in_ranges_from_the_fermi_level": {"−1.5 to 0 eV": 1.11, "−0.3 to 0 eV": 0.63, "0 to 0.3 eV": 0.6, "0 to 1.5 eV": 0.48}, "shares_at_the_fermi_level_percent": {"Ni 3d": 75, "P 3p": 11, "As 4p": 5, "As 4s": 1, "the rest": 7}, "states_at_the_fermi_level_per_eV_per_atom_of_its_element": {"Ni 3d": 0.78, "As 4s": 0.11, "As 4p": 0.38, "P 3p": 0.39}}, "structure": {"cell": {"a": 3.641, "c": 17.324}, "sites": [["Ni", "2a", 0, 0, 0], ["Ni", "4d", 0, 0.5, 0.25], ["Ni", "8g", 0, 0.5, 0.1008], ["As", "2b", 0, 0, 0.5], ["P", "4e", 0, 0, 0.1727]], "relaxed_in": "r²SCAN", "starting_structure": "a calculated one from the Alexandria database"}, "ground_state": {"method": "r²SCAN", "program": "our DFT code", "energy_above_hull_meV_per_atom": 34, "magnetic_order": "none"}, "notes_on_the_results": {"notes": ["Within 1.5 eV of the Fermi level the density of states, per eV and atom and averaged over about 0.1 eV, is highest (2.73) at −1.45 eV. It stays above half of that from −2.58 to −1.18 eV, which reaches beyond those 1.5 eV. Within 1.5 eV of the Fermi level it is lowest (0.29) at the upper end of that range."]}, "run_times": {"this_property": ["Our DFT code, r²SCAN single point with density of states (10 atoms, 10×10×10 k-mesh, 18×18×18 k-mesh for the density of states): 28 s on 16 vCPUs (AMD EPYC)."]}}